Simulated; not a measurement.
{"formula": "NH4VO2(HPO4)", "space_group": "Pca2_1", "property": "relaxed structure and formation energy", "method": {"name": "r²SCAN+rVV10", "program": "dft", "known_error": "On molecular and organic crystals with hydrogen in our tests, none with a Hubbard U, it put 14 formation energies 0.1 eV per atom below their measured enthalpies, and made volumes 5% too small, on average. Its competing phases and elements may have used any of our builds. Put on one zero, their energies agreed within 0.13 meV per atom in nine of ten, but about one magnetic run in fifty ended in another state."}, "notes": ["The hull is built from a list of measured and predicted phases of these elements, in the same method. Most of those were relaxed by a learned potential and then loosely by DFT, which in a few left the potential's cell as it was.", "In our tests the cohesive energies of 22 transition metals missed by 0.4 eV per atom on average, and a compound carries its elements' errors in proportion.", "The formation energy leaves out zero-point energy, which matters with so much hydrogen, and in our tests those of compounds rich in N–H bonds lay 0.06 to 0.19 eV per atom below their measured enthalpies.", "A label such as H1 counts that element's sites, in the structure's order.", "In our tests on thirteen oxides of pentavalent V, the gap in r²SCAN was from 13% narrower than the measured one to 30% wider, and more often wider."], "structure": {"cell": {"a": 6.753, "b": 8.59, "c": 9.129}, "sites": [["N", "4a", 0.2277, 0.2035, 0], ["H", "4a", 0.1232, 0.1801, 0.4903], ["H", "4a", 0.1631, 0.2256, 0.9004], ["H", "4a", 0.1618, 0.1067, 0.0448], ["H", "4a", 0.2101, 0.2981, 0.0682], ["H", "4a", 0.2257, 0.9082, 0.9039], ["V", "4a", 0.0337, 0.5193, 0.7616], ["P", "4a", 0.1857, 0.8081, 0.1937], ["O", "4a", 0.019, 0.7034, 0.2545], ["O", "4a", 0.0405, 0.5461, 0.9333], ["O", "4a", 0.1203, 0.7132, 0.6816], ["O", "4a", 0.1265, 0.8841, 0.0516], ["O", "4a", 0.2097, 0.4474, 0.2075], ["O", "4a", 0.2177, 0.9428, 0.3065]], "relaxed_in": "r²SCAN+rVV10", "before_relaxation": {"source": "a measured one from the Crystallography Open Database", "space_group": "Pca2_1", "cell": {"a": 6.83, "b": 8.817, "c": 9.233}, "sites": [["N", "4a", 0.2204, 0.1941, 0], ["H", "4a", 0.15, 0.192, 0.4992], ["H", "4a", 0.164, 0.219, 0.9312], ["H", "4a", 0.176, 0.092, 0.0322], ["H", "4a", 0.207, 0.278, 0.0472], ["H", "4a", 0.241, 0.912, 0.8922], ["V", "4a", 0.0286, 0.5185, 0.7582], ["P", "4a", 0.1842, 0.8003, 0.1944], ["O", "4a", 0.0155, 0.7, 0.2497], ["O", "4a", 0.032, 0.5418, 0.9294], ["O", "4a", 0.1256, 0.7077, 0.6819], ["O", "4a", 0.1288, 0.8785, 0.0556], ["O", "4a", 0.2056, 0.447, 0.2044], ["O", "4a", 0.2158, 0.9282, 0.3096]]}}, "values": {"formation_energy_eV_per_atom": -1.632, "energy_above_hull_meV_per_atom": 6, "cohesive_energy_eV_per_atom": 4.64, "band_gap_eV": 2.7, "gap_is_direct": true, "least_direct_gap_eV": 2.7, "density_g_per_cm3": 2.47, "volume_Å3_per_atom": 9.46, "magnetic_order": "none", "dimensions_of_bonding": 1, "is_polar": true, "nearest_neighbours_Å": {"H–O": 1.01, "N–H": 1.03, "P–O": 1.51, "V–O": 1.59}, "neighbours": {"N": "4 H at 1.03 Å", "H1, H2, H3 and H4": "1 N at 1.03 Å, facing 1 O at 1.81 to 1.93 Å (N–H···O 150 to 170°)", "H5": "1 O at 1.01 Å, facing 1 O at 1.52 Å (O–H···O 170°)", "V": "5 O at 1.59 to 1.95 Å [VO₅ square pyramid]", "P": "4 O at 1.51 to 1.56 Å", "O1 and O3": "1 P at 1.54 to 1.55 Å and 1 V at 1.91 to 1.95 Å (P–O–V 134 to 136°)", "O2": "1 V at 1.59 Å", "O4": "1 P at 1.51 Å", "O5": "2 V at 1.74 and 1.91 Å (137° apart)", "O6": "1 H at 1.01 Å and 1 P at 1.56 Å"}, "shortest_distances_of_other_pairs_Å": {"V–V": 3.39}, "lowest_mixture_of_other_formulas": [{"formula": "VO(HPO4)·2H2O", "space_group": "P2_1/c", "share_of_atoms": 0.371, "formation_energy_eV_per_atom": -1.77, "structure_is_from": "the Materials Project"}, {"formula": "(NH4)2HPO4", "space_group": "P2_1/c", "share_of_atoms": 0.294, "formation_energy_eV_per_atom": -1.097, "structure_is_from": "the Materials Project"}, {"formula": "VPO4·H2O", "space_group": "C2/c", "share_of_atoms": 0.239, "formation_energy_eV_per_atom": -2.113, "structure_is_by_analogy": true}, {"formula": "V3O5(OH)", "space_group": "P2_1/c", "share_of_atoms": 0.061, "formation_energy_eV_per_atom": -2.485, "structure_is_by_analogy": true}, {"formula": "N2", "space_group": "P4_2/mnm", "share_of_atoms": 0.035, "formation_energy_eV_per_atom": -0.047, "structure_is_from": "the Materials Project"}], "energy_above_that_mixture_meV_per_atom": 6}, "measured": ["Measured at an unlisted temperature: a = 6.830 Å, b = 8.817 Å and c = 9.233 Å (Journal of Solid State Chemistry, 1992; COD 1000113). The relaxed volume is 4.8% smaller. In the measured cell, the relaxed fractional coordinates put every atom but H within 0.14 Å of its measured place, and every H within 0.30 Å. A measured place of H is often rough, above all where it was found with X-rays, which hardly see H and put it too near the atom that it is bonded to.", "Measured: volume 9.93 Å³/atom (diffraction)."], "notes_on_the_results": {"notes": ["DFT reaches this structure both by itself and after a learned potential has taken the relaxation's first steps. No distortion of lower symmetry was looked for, except any that an order of spins or orbitals brings, so the crystal may be unstable against one.", "Through its 5 O, V shares corners with 2 V (V–O–V 137°) and 2 P. Through its 4 O, P shares corners with 2 V. That count leaves out N.", "The strongest bonds, judged by their lengths, form chains and separate NH₄ groups, and the shortest contact between those is H–O at 1.52 Å. That joins two of one kind of part, and not parts of different kinds. Between atoms other than H it is O–O at 2.52 Å.", "The formation energy is relative to N₂ molecules, H₂ molecules, bcc V, black P (measured enthalpies usually start from red P or else from white P, which lies higher) and O₂ molecules.", "No moments survive from a start with parallel spins.", "The band gap is direct, at Γ."]}, "run_times": {"relaxation_and_ground_state": ["The learned potential PET-OMat, first guess at the structure, which DFT may not use (56 atoms): 18 s on 4 vCPUs (AMD EPYC).", "r²SCAN+rVV10 single point, 2 runs (56 atoms, 16 k-points, spin-polarised): 16 to 17 s each on 16 vCPUs (AMD EPYC).", "r²SCAN+rVV10 relaxation, 4 runs (56 atoms): from 24 s (3×3×3 k-mesh, 6 steps) to 32 s (16 k-points, 12 steps) on 16 vCPUs, summing to 1.8 min.", "r²SCAN+rVV10 single point with band energies, 2 runs (56 atoms, 24 k-points): 18 s (bands at 10 k-points) and 34 s (bands at 60 k-points) on 16 vCPUs (AMD EPYC).", "Together these used 53 vCPU-minutes."]}}